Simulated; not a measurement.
{"formula": "Lu", "space_group": "P6_3/mmc", "property": "sound speeds, the Debye temperature, and rough estimates of the thermal conductivity", "method": {"name": "Christoffel's equation for sound, starting from the crystal as relaxed in PBE", "program": "dft", "run_in": "PBE", "by_quantity": ["Debye temperature, longitudinal speed of sound, transverse speed of sound: PBE, from the elastic constants"], "in_general": "The elastic constants, from strained cells in the ground state's own method, give the speeds and the Debye temperature. Cahill's model gives the conductivity of a glass, and Slack's formula a rough one for the crystal, with no scattering calculated and the anharmonicity guessed from Poisson's ratio. In our test on 51 measured crystals, with r²SCAN's elastic constants, Slack's was typically off by a factor of 2.6, either way. The ground state's own program gives the stresses. Our own scripts fit the elastic constants to them, and apply the published formulas."}, "values": {"longitudinal_sound_speed_of_a_polycrystal_in_km/s": 3.0, "shear_sound_speed_of_a_polycrystal_in_km/s": 1.79, "Debye_mean_of_the_sound_speeds_in_km/s": 1.98, "highest_sound_speed_in_any_direction_in_km/s": 3.07, "lowest_sound_speed_in_any_direction_in_km/s": 1.75, "acoustic_impedance_of_a_polycrystal_in_MRayl": 29.9, "Debye_temperature_from_the_elastic_constants_in_K": 192, "least_lattice_thermal_conductivity_at_300_K_by_Cahill's_model_in_W/(m_K)": 0.38, "lattice_thermal_conductivity_at_300_K_by_Slack's_formula_in_W/(m_K)": null}, "structure": {"cell": {"a": 3.507, "c": 5.461}, "sites": [["Lu", "2c", "1/3", "2/3", 0.25]], "relaxed_in": "PBE", "starting_structure": "a measured one from the Crystallography Open Database"}, "notes_on_the_results": {"notes": ["Sound, from the elastic constants by the DFT code's PBE: in a polycrystal 3.00 km/s lengthwise and 1.79 in shear, from a bulk modulus of 46.9 GPa, a shear modulus of 32.2 GPa and a density of 9.99 g/cm³. Its acoustic impedance is 29.9 MRayl.", "The three waves' speeds in km/s are 3.03, 1.77 and 1.75 along a; 3.07, 1.75 and 1.75 along c. Over all directions they range from 1.75 to 3.07.", "Debye temperature: 192 K, from a mean speed of 1.98 km/s, which is over the single crystal's directions and weights the slowest waves most.", "Cahill's model gives 0.38 W/(m K) at 300 K for the conductivity that its lattice would have as a glass, which is roughly the least that it could have.", "In PBE it is a metal, whose electrons carry and scatter heat, so Slack's estimate is left out."]}, "run_times": {"this_calculation": ["PBE relaxation in a fixed cell for the elastic constants, 2 runs (2 atoms, 7,935 k-points, 1 step): 7 to 10 s each on 4 vCPUs (AMD EPYC).", "PBE relaxation in a fixed cell for the elastic constants, 2 runs (2 atoms, 7,935 k-points, 3 steps): 23 to 47 s each on 16 vCPUs (AMD EPYC).", "Together these used 20 vCPU-minutes."]}}